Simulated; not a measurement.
{"formula": "BrCl", "space_group": "Cmcm", "property": "large polarons", "method": {"name": "r²SCAN+rVV10, by Fröhlich's model and Feynman's solution of it, from the band masses, the Born charges and the vibrations at Γ, with the response to a field in r²SCAN", "program": "dft", "known_error": "In our tests on six simple semiconductors and halides, the electrons' coupling lay within 20% of the value that follows from measurements in five (listed by Devreese, arXiv:cond-mat/0004497) and was half of it in CuCl (whose measured phonon we took from memory), and holes, edges of d or f bands and compounds of Pb, Bi or Po weren't tested."}, "notes": ["Spin–orbit coupling is left out. Where an edge is made of the levels of Br, other than s levels, it can change that carrier's mass severalfold, and the other values change with the mass.", "Masses are in electron masses, at the polar phonons' energy from each band edge, and α is the Fröhlich coupling. The model leaves out short-range forces, which can trap a carrier whatever its α.", "Here k is in the reciprocal vectors of the cell that is given.", "The remaining notes are on the crystal's structure and ground state.", "The gap of a halide in r²SCAN+rVV10 is typically 25 to 35% too narrow, by our tests."], "caution": "Some of these results are doubtful; see the notes after them.", "structure": {"cell": {"a": 6.391, "b": 4.568, "c": 7.703}, "sites": [["Br", "4a", 0, 0, 0], ["Cl", "4c", 0, 0.3131, 0.25]], "relaxed_in": "r²SCAN+rVV10", "starting_structure": "a calculated one from the Materials Project"}, "values": {"electron_frohlich_coupling": 7.08, "electron_polaron_binding_meV": null, "electron_polaron_mass_m_e": null, "hole_frohlich_coupling": 8.85, "hole_polaron_binding_meV": null, "hole_polaron_mass_m_e": null, "mean_longitudinal_polar_phonon_meV": 17}, "ground_state": {"method": "r²SCAN+rVV10", "program": "dft", "energy_above_hull_meV_per_atom": 0, "magnetic_order": "none"}, "notes_on_the_results": {"notes": ["ε∞ is 5.18 and ε₀ is too large to be sure of, and 1/ε∞ − 1/ε₀, as a mean over directions, is 0.180. The longitudinal polar modes that screen most lie between 7 and 33 meV. One mean stands for them only roughly.", "Electrons, at a point near k = (0.96, 0, 0.35): the conductivity mass is 1.4, and α uses ⟨√m⟩² = 1.5. Summed over the polar modes, α is 7.08, and with a mean phonon of 16 meV the length √(ħ/2mω) is 12.4 Å. The polaron is bound by 132 meV, and its mass is 27. By direction and band, the masses run from about 0.80 to 4.2 or more, so one mass stands for them only roughly. The polaron's binding and mass count as no value, since so strongly coupled a carrier may well trap itself and hop, which a large polaron's model doesn't describe. Another valley at a point near k = (0, 0.19, 0), 0.07 eV further from the gap, is left out.", "Holes, at the zone-boundary point k = (1, 0, 0): the conductivity mass is 1.6, and α uses ⟨√m⟩² = 2.3. Summed over the polar modes, α is 8.85, and with a mean phonon of 15 meV the length √(ħ/2mω) is 10.5 Å. The polaron is bound by 169 meV, and its mass is 370. With the band's anisotropy, the coupling is taken to add to the polaron's mass as α = 11.54 would in a round band. By direction and band, the masses run from about 0.63 to 9.6 or more, so one mass stands for them only roughly. The polaron's binding and mass count as no value, since so strongly coupled a carrier may well trap itself and hop, which a large polaron's model doesn't describe.", "The remaining notes are on the crystal's structure and ground state.", "The crystal's relaxation began in space group Cmc2_1 with 4 atoms in the primitive cell, and ended within 0.03 Å of the higher symmetry of space group Cmcm."]}, "run_times": {"this_property": ["r²SCAN+rVV10 finite-difference Γ-point phonons with their ground state (4 atoms, 144 k-points): 13 s on 16 vCPUs (AMD EPYC).", "r²SCAN DFPT permittivity and Born charges with their ground state (4 atoms, 144 k-points, further k-points of its own for the field's response): 16 s on 4 vCPUs (AMD EPYC).", "r²SCAN+rVV10 single point with band energies, 6 runs (4 atoms, 96 k-points): from 3 s (bands at 7 k-points) to 13 s (bands at 197 k-points) on 4 vCPUs, summing to 48 s.", "Together these used 7.7 vCPU-minutes."]}}